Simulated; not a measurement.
{"series": "The ions of RuMeX, in the gas", "what_changes": "the ligand X", "about": "These values are gathered from the members' own records, and the series may have further members that aren't given here. A pair of members is compared in the methods that have both. The methods disagree on it if two put it in opposite orders, each by more than any stated margin, and it's otherwise too close to tell if one is within that margin. Signs are counted likewise. A percentage is null where the mean size is within the margin. Agreement between methods doesn't show that they're right.", "quantities": [{"quantity": "the vertical ionisation energy, in eV", "methods_and_checks": ["Single points in PySCF, in a triple-zeta basis with diffuse functions (quadruple zeta for CCSD(T)), on ωB97X-D3(BJ) structures, with a shared spin–orbit shift and, unless the value is vertical, zero-point energy. A member may never have been made. The check that follows covers only the members that are marked as within it. On 24 measured vertical ionisation energies of transition metals' compounds (d⁰ and d¹⁰ halides and oxides, metallocenes and two carbonyls), ωB97M-V is off by a mean of 0.22 eV (2.3%), which passes the limit of 5% that was set beforehand, as do its trends."], "members": [{"member": "RuCpMe (X = Cp)", "ωB97M-V": 7.18, "PBE0-D3(BJ)": 7.09, "r²SCAN-D4": 7.03, "B2GP-PLYP-D3(BJ)": 7.23, "CCSD(T)": 7.3}, {"member": "Ru(EtCp)Me (X = EtCp, ethylcyclopentadienyl)", "ωB97M-V": 7.06, "PBE0-D3(BJ)": 6.96, "r²SCAN-D4": 6.91, "B2GP-PLYP-D3(BJ)": 7.11}, {"member": "RuMe2 (X = Me)", "note": "In r²SCAN-D4, RuMe2⁺ at the neutral's structure slid away from the electronic state that it started in.", "ωB97M-V": 7.49, "PBE0-D3(BJ)": 7.39, "r²SCAN-D4": 7.32, "B2GP-PLYP-D3(BJ)": 7.45, "CCSD(T)": 7.43}, {"member": "RuMeF (X = F)", "note": "In the reference determinant of CCSD(T), RuMeF⁺ at the neutral's structure is a mixture of spins (⟨S²⟩ is 4.14, against 3.75 for a pure quartet), which makes CCSD(T) and B2GP-PLYP-D3(BJ) less sure.", "ωB97M-V": 9.25, "PBE0-D3(BJ)": 9.29, "r²SCAN-D4": 9.18, "B2GP-PLYP-D3(BJ)": 9.47, "CCSD(T)": 9.48}, {"member": "RuMeCl (X = Cl)", "note": "In the reference determinant of CCSD(T), RuMeCl⁺ at the neutral's structure is a mixture of spins (⟨S²⟩ is 4.17, against 3.75 for a pure quartet), which makes CCSD(T) and B2GP-PLYP-D3(BJ) less sure. The triplet of RuMeCl lies too close to its quintet to be sure of its spin.", "ωB97M-V": 9.08, "PBE0-D3(BJ)": 9.05, "r²SCAN-D4": 8.92, "B2GP-PLYP-D3(BJ)": 9.25, "CCSD(T)": 9.24}], "agreement": {"margin": 0.05, "all methods": {"on_each_member's_sign": {"agree": 5, "disagree": 0}, "on_each_pair's_order": {"agree": 10, "disagree": 0}}, "PBE0-D3(BJ) against ωB97M-V": {"on_each_member's_sign": {"agree": 5, "disagree": 0}, "on_each_pair's_order": {"agree": 10, "disagree": 0}, "mean_difference": -0.056, "mean_absolute_difference_as_percent_of_the_mean_size": 0.9, "mean_absolute_difference_in_changes_between_members_as_percent_of_their_mean_size": 5.6}, "r²SCAN-D4 against ωB97M-V": {"on_each_member's_sign": {"agree": 5, "disagree": 0}, "on_each_pair's_order": {"agree": 10, "disagree": 0}, "mean_difference": -0.14, "mean_absolute_difference_as_percent_of_the_mean_size": 1.7, "mean_absolute_difference_in_changes_between_members_as_percent_of_their_mean_size": 3.3}, "B2GP-PLYP-D3(BJ) against ωB97M-V": {"on_each_member's_sign": {"agree": 5, "disagree": 0}, "on_each_pair's_order": {"agree": 10, "disagree": 0}, "mean_difference": 0.09, "mean_absolute_difference_as_percent_of_the_mean_size": 1.3, "mean_absolute_difference_in_changes_between_members_as_percent_of_their_mean_size": 10.2}, "CCSD(T) against ωB97M-V": {"on_each_member's_sign": {"agree": 4, "disagree": 0}, "on_each_pair's_order": {"agree": 6, "disagree": 0}, "mean_difference": 0.113, "mean_absolute_difference_as_percent_of_the_mean_size": 1.7, "mean_absolute_difference_in_changes_between_members_as_percent_of_their_mean_size": 11.7}}}, {"quantity": "the adiabatic ionisation energy, in eV", "methods_and_checks": ["Single points in PySCF, in a triple-zeta basis with diffuse functions (quadruple zeta for CCSD(T)), on ωB97X-D3(BJ) structures, with a shared spin–orbit shift and, unless the value is vertical, zero-point energy. A member may never have been made. Each ion has the lowest form that any start reached. Other isomers weren't searched for, and may lie lower. The check that follows covers only the members that are marked as within it. On 23 measured adiabatic ionisation energies of transition metals' compounds (small oxides, carbonyls, Cp compounds and three monofluorides), ωB97M-V is off by a mean of 0.22 eV (2.9%), which passes the limit of 5% that was set beforehand, as do its trends."], "members": [{"member": "RuCpMe (X = Cp)", "ωB97M-V": 6.9, "PBE0-D3(BJ)": 6.83, "r²SCAN-D4": 6.75, "B2GP-PLYP-D3(BJ)": 6.94, "CCSD(T)": 7.01}, {"member": "Ru(EtCp)Me (X = EtCp, ethylcyclopentadienyl)", "ωB97M-V": 6.75, "PBE0-D3(BJ)": 6.66, "r²SCAN-D4": 6.57, "B2GP-PLYP-D3(BJ)": 6.79}, {"member": "RuMe2 (X = Me)", "ωB97M-V": 7.39, "PBE0-D3(BJ)": 7.26, "r²SCAN-D4": 7.19, "B2GP-PLYP-D3(BJ)": 7.31, "CCSD(T)": 7.31}, {"member": "RuMeF (X = F)", "ωB97M-V": 8.41, "PBE0-D3(BJ)": 8.39, "r²SCAN-D4": 8.25, "B2GP-PLYP-D3(BJ)": 8.5, "CCSD(T)": 8.54}, {"member": "RuMeCl (X = Cl)", "note": "The triplet of RuMeCl lies too close to its quintet to be sure of its spin.", "ωB97M-V": 8.18, "PBE0-D3(BJ)": 8.1, "r²SCAN-D4": 7.99, "B2GP-PLYP-D3(BJ)": 8.16, "CCSD(T)": 8.21}], "agreement": {"margin": 0.05, "all methods": {"on_each_member's_sign": {"agree": 5, "disagree": 0}, "on_each_pair's_order": {"agree": 10, "disagree": 0}}, "PBE0-D3(BJ) against ωB97M-V": {"on_each_member's_sign": {"agree": 5, "disagree": 0}, "on_each_pair's_order": {"agree": 10, "disagree": 0}, "mean_difference": -0.078, "mean_absolute_difference_as_percent_of_the_mean_size": 1.0, "mean_absolute_difference_in_changes_between_members_as_percent_of_their_mean_size": 5.2}, "r²SCAN-D4 against ωB97M-V": {"on_each_member's_sign": {"agree": 5, "disagree": 0}, "on_each_pair's_order": {"agree": 10, "disagree": 0}, "mean_difference": -0.176, "mean_absolute_difference_as_percent_of_the_mean_size": 2.3, "mean_absolute_difference_in_changes_between_members_as_percent_of_their_mean_size": 2.8}, "B2GP-PLYP-D3(BJ) against ωB97M-V": {"on_each_member's_sign": {"agree": 5, "disagree": 0}, "on_each_pair's_order": {"agree": 10, "disagree": 0}, "mean_difference": 0.014, "mean_absolute_difference_as_percent_of_the_mean_size": 0.7, "mean_absolute_difference_in_changes_between_members_as_percent_of_their_mean_size": 8.7}, "CCSD(T) against ωB97M-V": {"on_each_member's_sign": {"agree": 4, "disagree": 0}, "on_each_pair's_order": {"agree": 6, "disagree": 0}, "mean_difference": 0.0475, "mean_absolute_difference_as_percent_of_the_mean_size": 1.1, "mean_absolute_difference_in_changes_between_members_as_percent_of_their_mean_size": 13.3}}}, {"quantity": "the adiabatic electron affinity, in eV", "methods_and_checks": ["Single points in PySCF, in a triple-zeta basis with diffuse functions (quadruple zeta for CCSD(T)), on ωB97X-D3(BJ) structures, with a shared spin–orbit shift and, unless the value is vertical, zero-point energy. A member may never have been made. Each ion has the lowest form that any start reached. Other isomers weren't searched for, and may lie lower. The check that follows covers only the members that are marked as within it. On 36 measured adiabatic electron affinities of transition metals' compounds (mostly oxides and carbonyls, with only two halides), ωB97M-V is off by a mean of 0.20 eV (9.8%), which passes the limit of 12% that was set beforehand, as do its trends."], "members": [{"member": "RuCpMe (X = Cp)", "note": "The quartet of RuCpMe⁻ lies too close to its doublet to be sure of its spin. In the reference determinant of B2GP-PLYP-D3(BJ), RuCpMe⁻ is a mixture of spins (⟨S²⟩ is 0.97, against 0.75 for a pure doublet), which makes B2GP-PLYP-D3(BJ) less sure. Its own record has more doubts."}, {"member": "Ru(EtCp)Me (X = EtCp, ethylcyclopentadienyl)", "note": "The quartet of Ru(EtCp)Me⁻ lies too close to its doublet to be sure of its spin. "}, {"member": "RuMe2 (X = Me)", "note": "The methods disagree on the spin of RuMe2⁻: the doublet is lower in r²SCAN-D4, by up to 0.07 eV. The relaxed RuMe2⁻ is taken as the quartet in every method.", "ωB97M-V": 1.04, "PBE0-D3(BJ)": 0.81, "r²SCAN-D4": 0.74, "B2GP-PLYP-D3(BJ)": 0.97, "CCSD(T)": 1.14}, {"member": "RuMeF (X = F)", "note": "RuMeF⁻ keeps 1 imaginary mode, of up to 73i cm⁻¹, which pushing the atoms that way didn't remove.", "ωB97M-V": 1.86, "PBE0-D3(BJ)": 1.63, "r²SCAN-D4": 1.67, "B2GP-PLYP-D3(BJ)": 1.84, "CCSD(T)": 1.84}, {"member": "RuMeCl (X = Cl)", "note": "The triplet of RuMeCl lies too close to its quintet to be sure of its spin.", "ωB97M-V": 2.2, "PBE0-D3(BJ)": 1.93, "r²SCAN-D4": 1.93, "B2GP-PLYP-D3(BJ)": 2.15, "CCSD(T)": 2.15}]}, {"quantity": "the peak of the total cross section for ionisation by electrons, in Å²", "methods_and_checks": ["The binary-encounter-Bethe (BEB) model, on PySCF's Hartree–Fock orbitals with its threshold moved to DFT's ionisation energy, or on G₀W₀'s levels from ωB97X-D3(BJ). Both have core potentials beyond Ne. On 1 measured peak cross section of a transition metal's compound, BEB on Hartree–Fock's levels is off by 0.30 Å² (2.0%), but that is too few to judge."], "members": [{"member": "RuCpMe (X = Cp)", "BEB on Hartree–Fock's levels": 20.0, "BEB on G₀W₀'s levels": 23.6}, {"member": "Ru(EtCp)Me (X = EtCp, ethylcyclopentadienyl)", "BEB on Hartree–Fock's levels": 25.1, "BEB on G₀W₀'s levels": 29.6}, {"member": "RuMe2 (X = Me)", "BEB on Hartree–Fock's levels": 12.9, "BEB on G₀W₀'s levels": 14.9}, {"member": "RuMeF (X = F)", "BEB on Hartree–Fock's levels": 8.48, "BEB on G₀W₀'s levels": 10.3}, {"member": "RuMeCl (X = Cl)", "note": "The triplet of RuMeCl lies too close to its quintet to be sure of its spin.", "BEB on Hartree–Fock's levels": 11.0, "BEB on G₀W₀'s levels": 12.9}], "agreement": {"BEB on G₀W₀'s levels against BEB on Hartree–Fock's levels": {"on_each_member's_sign": {"agree": 5, "disagree": 0}, "on_each_pair's_order": {"agree": 10, "disagree": 0}, "mean_difference": 2.76, "mean_absolute_difference_as_percent_of_the_mean_size": 17.8, "mean_absolute_difference_in_changes_between_members_as_percent_of_their_mean_size": 16.7}}}, {"quantity": "the mean static electronic polarisability, in Å³", "methods_and_checks": ["ωB97M-V without its VV10 term, in PySCF, with all electrons in x2c-TZVPPall and diffuse functions. The polarisability is the electronic part alone, from the dipole in small static fields. The check that follows covers only the members that are marked as within it. On 16 measured polarisabilities (of hydrides, halides, three metallocenes and OsO4), ωB97M-V is off by a mean of 0.31 Å³ (3.6%), which passes the limit of 6% that was set beforehand, as do its trends."], "members": [{"member": "RuCpMe (X = Cp)", "ωB97M-V": 15.0}, {"member": "Ru(EtCp)Me (X = EtCp, ethylcyclopentadienyl)", "ωB97M-V": 18.5}, {"member": "RuMe2 (X = Me)", "ωB97M-V": 10.8}, {"member": "RuMeF (X = F)", "ωB97M-V": 7.54}, {"member": "RuMeCl (X = Cl)", "note": "The triplet of RuMeCl lies too close to its quintet to be sure of its spin.", "ωB97M-V": 10.3}]}]}